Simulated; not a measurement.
{"formula": "Ca2LaSnN", "space_group": "P4/mmm", "property": "plasma frequency and Fermi velocity", "method": {"name": "r²SCAN", "program": "The DFT code and BoltzTraP2 26.3.1", "known_error": "In our tests on 28 metals, its plasma frequencies missed the measured ones by 13% in the median and were mostly too high, most of all in the magnets Fe and FeSn, at 1.7 and 2.6 times the measured."}, "notes": ["BoltzTraP2 interpolated the bands from 2625 irreducible k-points. The sums over the Fermi surface are at 300 K, without spin–orbit coupling. The plasma frequency is Drude's, unscreened. All electrons are taken to have one mean free path λ, which isn't calculated. Correlations that make electrons heavier are left out."], "caution": "Some of these results are doubtful; see the notes after them.", "values": {"plasma_frequency_eV": 0.84, "rms_fermi_velocity_1e5_m_per_s": 5.26, "resistivity_times_mean_free_path_1e-16_ohm_m2": 390, "lowest_plasma_frequency_eV": 0.43, "highest_plasma_frequency_eV": 0.98, "resistivity_times_mean_free_path_along_best_axis_1e-16_ohm_m2": 296, "resistivity_times_mean_free_path_along_worst_axis_1e-16_ohm_m2": null}, "structure": {"cell": {"a": 4.922, "c": 5.059}, "sites": [["Ca", "2e", 0, 0.5, 0.5], ["La", "1a", 0, 0, 0], ["Sn", "1c", 0.5, 0.5, 0], ["N", "1b", 0, 0, 0.5]], "relaxed_in": "r²SCAN", "starting_structure": "a calculated one from the Open Quantum Materials Database"}, "ground_state": {"method": "r²SCAN", "program": "dft", "energy_above_hull_meV_per_atom": 0, "magnetic_order": "none"}, "notes_on_the_results": {"notes": ["The plasma frequency is 0.98 eV in the ab plane and 0.43 along c, with a root mean square of 0.84. On their own k-mesh, these sums have 0.024 states per eV and atom at the Fermi level.", "The resistivity times λ is 296 × 10⁻¹⁶ Ω m² in the ab plane and 1100 along c, with a harmonic mean of 390. A product of over 999 isn't given as a value, since it is only rough, and the k-mesh's noise can make it far too low.", "In this method it has few carriers, whose number rests on a slight overlap of the bands, so these figures are only rough.", "The remaining notes are on the crystal's structure and ground state.", "The ground state's bands, in r²SCAN, touch or overlap only slightly, and that functional can close a real gap."]}, "run_times": {"this_property": ["r²SCAN single point with band energies, 6 runs (5 atoms, 360 k-points): from 9 s to 18 s (both of those: bands at 320 k-points) on 4 vCPUs (AMD EPYC), summing to 79 s.", "r²SCAN single point with band energies, 3 runs (5 atoms, 360 k-points): from 12 s (bands at 1,045 k-points) to 26 s (bands at 2,625 k-points) on 16 vCPUs, summing to 51 s.", "BoltzTraP2, band interpolation and Boltzmann transport, 5 runs (5 atoms, 3 bands): from 3 s (168 irreducible k-points) to 70 s (2,625 irreducible k-points) on 4 vCPUs (AMD EPYC), summing to 92 s.", "Together these used 25 vCPU-minutes."]}}